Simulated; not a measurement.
{"film": "amorphous In–Ga oxide (In:Ga = 1:1)", "defect": "one added H", "method": "Plane-wave PAW DFT in VASP 6.6.1, with the potentials In_d, Ga_d_GW, Zn, O and H, at 450 eV, in a periodic amorphous cell of about 72 metal atoms, made self-consistent at the one k-point (¼, ¼, ¼). Each run begins with a rough one in PBEsol, which in a charged cell gives a BRMIX warning, as it starts from neutral atoms. Every run is a single point at a structure that r²SCAN relaxed in our DFT code, in a cell that a learned potential had quenched. A defect's structure is a minimum from a search about one site. It needn't be the lowest there, nor its charge the stable one. The cell has one defect for about 100 O, and a uniform background cancels any charge. Its O are matched to the perfect film's by the least movement, which also names any vacant site, and a distance from the defect is from the nearest of that site and its H. r²SCAN and LAK are meta-GGAs, and HSE06 is a screened hybrid. A shift is a core electron's binding energy, as XPS sees it, less its element's mean in the perfect cell. An initial-state shift has no hole, and is that of the depth of r²SCAN's 1s level, for the metals too. A shift with the hole comes from the cost in total energy of taking an electron from one atom's O 1s, In 3d, Ga 2p or Zn 2p shell and out of the cell, while the valence electrons relax, without spin, and the atoms and the other core electrons are held. That cost less the 1s level's depth is set against its mean over eight O, or two atoms of that metal, drawn at random from the perfect cell, and the difference is added to the initial-state shift. A defect's cell is aligned with the perfect one on the levels of the half of the atoms that lie furthest from the defect. The atoms described are any hydroxyl's O, the nearest metal to any H on metal and, where electrons are trapped, the nearby metal or pair of metals whose spheres gain most s electrons in r²SCAN. Beside an H, those must also match the metals that hold the electrons in our DFT code. If that leaves no O or no metal, the most changed one is added, which is that within 4 Å whose 1s level the defect moves most, up or down. In, Ga and Zn count as bonded to O within 2.65, 2.35 and 2.5 Å, and to H within 2.45, 2.2 and 2.25, and H to O within 1.3.", "film's_making": "The film is modelled by 8 cubic, periodic and stoichiometric cells of 180 atoms, with no surface and no hydrogen of their own. A learned potential cooled each from a melt, at 10 K/ps from 1,900 to 700 K, at no pressure. r²SCAN relaxed the cells to zero pressure, though a cube keeps a shear stress of about 1 GPa, and aged them: it put a vacancy (neutral, and +2) or a proton at each O, or a hydride beside each metal atom, relaxed, undid that and relaxed again, and kept any form that was over 0.04 eV lower with no O–O or metal–metal bond. A wider search can still find lower ones. A sputtered or ALD film isn't made so, and its structure may differ.", "known_errors": "An initial-state shift can have the wrong sign beside a defect: in our first 450 or so defects, r²SCAN's hole added 0.4 to 1.0 eV at a hydroxyl, and took 0.3 to 1.0 eV from a metal with trapped electrons, 0.2 ± 0.1 from a hydride's metal and 0.1 ± 0.2 from an O beside a vacancy. Beside a charged defect that was alone, with no free carriers, the shifts would be roughly 0.2 eV higher for each positive charge and lower for each negative one, which can be 100% of them, and that isn't added. The few drawn atoms leave the zero of the shifts with a hole unsure by about 0.04 eV, or 8% of a shift of 0.5 eV. In five defects' cells, a cutoff of 600 eV or four k-points moved r²SCAN's shifts by at most 0.01 eV, or 2% of their mean size. Between gases, such shifts were within about 5% of those of PySCF with all electrons, though each metal had only two or three gases. No larger cell was tried, and no second code has repeated a film.", "lab_check": "Against hydroxyls' measured O 1s shifts in eight crystalline hydroxides and oxyhydroxides, r²SCAN's were 14% (0.16 eV) off on average, mostly too small, which passes our bar of 25%. LAK's and HSE06's were 12% off. In amorphous InGaZnO₄, ZnGa₂O₄ and ZnAl₂O₄, seven separations of O 1s from a metal's line, less the same in that metal's own oxide, were 92% (0.23 eV) off in r²SCAN, which misses that bar, though the sources themselves scatter by 0.1 to 0.3 eV. The shifts of metal–metal bonds in GaSe and InSe had the right sign and were 33% too small, but are too few for a test. No shift at a vacancy or a hydride was checked.", "series": "XPS shifts: added H atoms in amorphous In–Ga oxide (In:Ga = 1:1)", "cell": {"name": "cell 6, site 76", "atoms_with_no_defect": "In36 Ga36 O108", "side_Å": 13.23, "film's_density_g/cm³": 6.02}, "charge": "−1", "hydrogen_is": "H on metal", "atoms_within_4_Å_of_the_defect_or_described_below,_by_their_numbers_in_this_cell,_xyz_in_Å": "H 180: 0.00 0.00 0.00; In 27: -1.14 1.18 0.62; O 84: -0.81 0.13 2.52; O 98: 0.20 0.76 -2.55; O 116: 2.50 0.23 0.99; O 85: -2.46 0.21 -1.09; Ga 52: -1.37 -1.58 2.03; Ga 37: 2.01 -1.45 1.63; O 171: -1.08 -2.72 0.57; O 148: -0.63 2.82 -0.78; O 170: 1.97 -2.54 0.15; Ga 59: -1.71 0.56 -2.69; Ga 64: 1.40 -0.59 -2.88; O 76: -0.09 2.73 1.82; O 81: 0.56 -2.23 2.57; O 74: 0.74 -2.28 -2.68; In 25: 1.10 2.69 -2.19; O 103: -3.13 -1.08 1.64; O 149: -3.12 1.79 1.33; O 163: 3.06 -1.15 -2.18; In 2: 3.91 -0.03 -0.65; O 156: 3.18 1.76 -1.60", "about_this_form": ["This form came from a search for H on metal, which usually isn't the lowest at this charge: in r²SCAN a hydroxyl beside a metal–metal bond is often lower."], "atoms": [{"line": "O 1s of atom 84", "is": "the most changed O within 4 Å", "neighbours_(and_how_many_O_each_metal_has)": "Ga at 1.82 Å (4 O), Ga at 1.87 Å (5 O), In at 2.19 Å (5 O)", "from_the_defect_Å": 2.65, "in_the_perfect_film": "Ga at 1.89 Å (5 O), Ga at 1.89 Å (4 O), In at 2.10 Å (5 O)", "moved_from_there_Å": 0.38, "initial-state_shift_in_r²SCAN_eV": -0.71, "of_which_the_change_from_the_perfect_film_eV": -0.9, "shift_with_the_hole_eV": {"r²SCAN": -0.6, "LAK": -0.62, "HSE06": -0.64}}, {"line": "In 3d of atom 27", "is": "the nearest metal to an H on metal", "neighbours": "O at 2.18, 2.19, 2.22, 2.23 and 2.37 Å; H at 1.76 Å; nearest metal Ga at 3.11 Å", "from_the_defect_Å": 1.76, "in_the_perfect_film": "O at 2.09, 2.10, 2.13, 2.17 and 2.20 Å; nearest metal Ga at 3.15 Å", "moved_from_there_Å": 0.28, "initial-state_shift_in_r²SCAN_eV": -0.51, "of_which_the_change_from_the_perfect_film_eV": -0.74, "shift_with_the_hole_eV": {"r²SCAN": -0.67, "LAK": -0.67, "HSE06": -0.74}}], "other_atoms_within_4_Å": {"columns": "the atom (and its neighbours), its distance from the defect in Å, its initial-state shift in r²SCAN, and the change in that from the perfect film, in eV", "rows": ["O 98 (InGa2) 2.67 0.39 -0.16", "O 116 (InGa2) 2.70 0.14 -0.10", "O 85 (In2Ga) 2.70 -0.42 -0.68", "Ga 52 (5 O) 2.92 -0.36 -0.15", "Ga 37 (4 O) 2.96 0.07 -0.01", "O 171 (In2Ga) 2.98 -0.30 -0.10", "O 148 (In3Ga) 2.99 -0.07 -0.24", "O 170 (InGa2) 3.22 -0.44 -0.01", "Ga 59 (4 O) 3.23 0.01 -0.23", "Ga 64 (4 O) 3.25 0.39 0.03", "O 76 (InGa2) 3.29 -0.59 -0.24", "O 81 (In2Ga2) 3.45 0.17 0.02", "O 74 (InGa2) 3.60 0.27 -0.03", "In 25 (6 O) 3.64 0.21 0.00", "O 103 (InGa2) 3.70 -0.79 -0.14", "O 149 (InGa2) 3.83 0.08 -0.15", "O 163 (In2Ga) 3.93 0.32 0.04", "In 2 (5 O) 3.96 -0.06 0.01", "O 156 (In4) 3.97 0.14 0.01"]}, "initial-state_shifts_in_r²SCAN_of_the_cell's_108_O": {"mean_change_from_the_perfect_film_of_the_14_within_4_Å_eV": -0.19, "greatest_eV": {"here": 1.11, "at_the_same_sites_in_the_perfect_film": 1.14}, "number_over_+0.8_eV": {"here": 1, "at_the_same_sites_in_the_perfect_film": 1}}, "rough_addition_to_the_shifts_beside_the_defect_if_it_were_alone,_with_no_background_or_free_carriers,_as_a_point_charge_in_the_film's_calculated_static_permittivity_eV": -0.2, "mean_seconds_for_one_hole_on_16_vCPUs,_with_the_last_two_starting_from_r²SCAN's_orbitals": {"the start in PBEsol": 222, "r²SCAN": 383, "LAK": 510, "HSE06": 2414}, "run_times": ["r²SCAN ground state, with core levels and field gradients, in VASP, 2 runs (180 to 181 atoms): 664 to 700 s each on 16 vCPUs (AMD EPYC).", "single points with a core hole in r²SCAN, then LAK, then HSE06, in VASP, 2 runs (181 atoms): 2,969 to 4,095 s each on 16 vCPUs (AMD EPYC, Intel Xeon).", "LAK ground state, with core levels and field gradients, in VASP (181 atoms): 1,230 s on 16 vCPUs (AMD EPYC).", "HSE06 ground state, with core levels and field gradients, in VASP (181 atoms): 4,037 s on 16 vCPUs (AMD EPYC)."]}